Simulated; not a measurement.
{"formula": "RhPd5Pt6", "space_group": "Immm", "property": "plasma frequency and Fermi velocity", "method": {"name": "r²SCAN", "program": "The DFT code and BoltzTraP2 26.3.1", "known_error": "In our tests on 28 metals, its plasma frequencies missed the measured ones by 13% in the median and were mostly too high, most of all in the magnets Fe and FeSn, at 1.7 and 2.6 times the measured."}, "notes": ["BoltzTraP2 interpolated the bands from 11197 irreducible k-points. The sums over the Fermi surface are at 300 K, without spin–orbit coupling. The plasma frequency is Drude's, unscreened. All electrons are taken to have one mean free path λ, which isn't calculated. Correlations that make electrons heavier are left out.", "These are the figures of the magnetic order that is given, and can change much with that order.", "The remaining notes are on the crystal's structure and ground state.", "The magnetic orders were compared without spin–orbit coupling, which is strong on Rh, and can change which is lowest.", "r²SCAN can give a metal moments that are too large, or that the real one lacks, and can choose the wrong order."], "caution": "Some of these results are doubtful; see the notes after them.", "structure": {"cell": {"a": 3.896, "b": 7.903, "c": 11.721}, "sites": [["Rh", "2a", 0, 0, 0], ["Pd", "2d", 0.5, 0, 0.5], ["Pd", "4i", 0, 0, 0.3338], ["Pd", "4j", 0.5, 0, 0.1658], ["Pt", "4h", 0, 0.253, 0.5], ["Pt", "8l", 0, 0.2486, 0.1659]], "relaxed_in": "r²SCAN", "starting_structure": "a calculated one from the Alexandria database"}, "values": {"plasma_frequency_eV": 5.6, "rms_fermi_velocity_1e5_m_per_s": 3.64, "resistivity_times_mean_free_path_1e-16_ohm_m2": 7.1, "lowest_plasma_frequency_eV": 5.37, "highest_plasma_frequency_eV": 5.87, "resistivity_times_mean_free_path_along_best_axis_1e-16_ohm_m2": 6.65, "resistivity_times_mean_free_path_along_worst_axis_1e-16_ohm_m2": 7.45, "spin_polarisation_of_current_percent": 25}, "ground_state": {"method": "r²SCAN", "program": "dft", "energy_above_hull_meV_per_atom": 9, "magnetic_order": "ferromagnetic"}, "notes_on_the_results": {"notes": ["The plasma frequency is 5.87 eV along a, 5.56 along c and 5.37 along b, with a root mean square of 5.60.", "The resistivity times λ is 6.65 × 10⁻¹⁶ Ω m² along a, 7.25 along c and 7.45 along b, with a harmonic mean of 7.10.", "The mean plasma frequency is 4.42 eV for the majority spin and 3.44 eV for the minority spin, which add in squares. In these sums the two spins have 0.52 and 0.84 states per eV and atom, with root-mean-square velocities of 4.66 and 2.84 × 10⁵ m/s. With one relaxation time, the current's spin polarisation is 25%, in favour of the majority spin.", "These figures aren't quite converged: between the two densest k-meshes that were used, the lowest, the middle and the highest plasma frequency differ by 0.16, 0.20 and 0.23 eV, and their root mean square by 4%.", "The remaining notes are on the crystal's structure and ground state.", "Spin–orbit coupling takes the ground state's largest spin moment from 1.22 to 0.84 μB."]}, "run_times": {"this_property": ["r²SCAN single point with band energies, 56 runs (12 atoms, 540 k-points, spin-polarised): from 36 s (bands at 350 k-points) to 2.0 min (bands at 344 k-points) on 16 vCPUs, summing to 50 min.", "BoltzTraP2, band interpolation and Boltzmann transport, 4 runs (12 atoms): from 12 s (25 bands, 76 irreducible k-points) to 35 s (28 bands, 1,319 irreducible k-points) on 4 vCPUs (AMD EPYC), summing to 88 s.", "BoltzTraP2, band interpolation and Boltzmann transport, 2 runs (12 atoms): 76 s (27 bands, 3,789 irreducible k-points) and 7.5 min (28 bands, 11,197 irreducible k-points) on 32 vCPUs (Intel Xeon).", "Together these used 18 vCPU-hours."]}}